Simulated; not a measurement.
{"formula": "Ca6GaN5", "space_group": "P6_3/mcm", "property": "point defect", "of": {"defect": "interstitial Ga"}, "method": {"name": "r²SCAN supercell at one k-point, searched from several starting structures in PBEsol, relaxed in VASP, given its energies by single points in our DFT code, corrected for its size, and set against HSE06's band edges", "program": "VASP 6.6.1 for the supercells' structures, with our DFT code for their energies, our DFT code for the band edges and the permittivity, and pydefect 0.10.1 for the correction", "known_error": "This sort of defect wasn't checked systematically, but donors' levels deeper than 0.1 eV were 0.4 eV from measured ones on average, and anion vacancies' 0.6 eV; formation energies were 0.5 eV off for Schottky and Frenkel pairs, nearly all in halides, and a like calculation of neutral oxygen vacancies was 0.8 eV off. All those tests but the oxygen vacancies' had VASP's energies for the supercells, and not our DFT code's. The cells weren't relaxed again in our DFT code, which would usually change the energies only slightly. A capture's relaxation and emission peak are more sensitive to that."}, "notes": ["Charges from +3 to +1 were calculated, in a supercell of 72 atoms whose images lie 10.9 Å apart. There, at one mean-value k-point, away from Γ, VASP relaxed eight defect structures with PBEsol, and then, with r²SCAN, the best at each charge that the defect held. A relaxation stops, often at its first step in the second functional, once it is predicted to gain under 4 meV more in the first or 8 meV in the second, and that gain is counted. One that runs out of steps may have up to 50 meV left. The size correction (after Kumagai and Oba) uses a static permittivity of 13.4 to 14.7 by axis."], "caution": "Some of these results are doubtful; see the notes after them.", "structure": {"cell": {"a": 6.287, "c": 12.131}, "sites": [["Ca", "12k", 0.4099, 0, 0.1228], ["Ga", "2a", 0, 0, 0.25], ["N", "4d", "1/3", "2/3", 0], ["N", "6g", 0.7036, 0, 0.25]], "relaxed_in": "r²SCAN", "starting_structure": "a calculated one from the Materials Project"}, "values": {"host_band_gap_eV": 1.63, "stable_charges": [3, 1], "further_charges_may_be_stable": true, "transition_levels": [{"charges": "+3/+1", "above_valence_band_eV": 0.77, "below_conduction_band_eV": 0.86}], "formation_energy_with_fermi_level_at_valence_band_top_eV": {"+3": -1.11, "+2": -0.29, "+1": 0.42}, "formation_energy_with_fermi_level_in_mid_gap_eV": 1.24, "growth_for_these_energies": {"favours_the_defect": "most", "chemical_potentials_from_elements_at_0_K_eV": {"Ga": -0.59}, "in_equilibrium_with": ["solid Ca₃GaN₃ from the Materials Project", "solid Ca₅Ga₂N₄ from the Materials Project"]}, "opposite_growth": {"chemical_potentials_from_elements_at_0_K_eV": {"Ga": -1.15}, "in_equilibrium_with": ["N₂ gas at 1000 K and 1 bar", "solid Ca₃N₂ from the Materials Project"], "adds_to_formation_energy_eV": 0.56}, "capture_of_a_carrier": {"charge_before": 2, "captures": "hole", "zero_phonon_line_eV": 0.82, "relaxation_energy_eV": null, "mean_phonon_energy_meV": null, "huang_rhys_factor": null, "classical_barrier_to_nonradiative_capture_eV": null, "emission_peak_if_radiative_eV": null, "emission_width_at_300_K_eV": null}}, "ground_state": {"method": "r²SCAN", "program": "our DFT code", "energy_above_hull_meV_per_atom": 0, "magnetic_order": "none"}, "notes_on_the_results": {"notes": ["Aligned by the mean electrostatic potential, HSE06's valence-band top lies 0.47 eV below r²SCAN's, and its conduction-band bottom 0.10 eV above r²SCAN's, whose gap is 1.06 eV with the supercell's settings. Unless it is said below, a deep level stays put while those edges move, so its depth changes by that edge's shift.", "The formation energies and levels are from single points in our DFT code with r²SCAN, at the same k-point, on the structures that VASP relaxed: the perfect cell's and the defect's at charges of +3, +2 and +1. The elements' energies are our DFT code's too, as the chemical potentials are. The structures, the spins, the orbitals that decide which states count, the band masses and the relaxation that follows a capture are VASP's. So are r²SCAN's own gap and band edges above, and the energy by which the perfect crystal traps a carrier, which therefore compares only roughly with the energies here.", "The level (+3/+1) takes more than one electron at once, but there the charge +2 lies 0.05 eV higher, so near that a negative U isn't shown.", "At a charge of +3, it has 3 N at 1.87 to 1.90 Å, and one Ca atom has moved 1.6 Å away from it. At a charge of +1, it has 3 N at 2.18 to 2.26 Å and 1 Ca at 2.60 Å.", "From its element at 0 K, whatever else that would form, it costs 0.59 eV less.", "At a charge of +2 the defect can capture a hole from the valence-band top, which frees 0.82 eV. The energy that the atoms then give to phonons is uncertain, since before they move the captured carrier may lie partly in a band, so it isn't given, and nor is what follows from it. Any error in HSE06's gap passes into these energies. This capture is at the level (+3/+2), 0.82 eV above the valence-band top and 0.81 eV below the conduction-band bottom. That isn't among the levels above, since the state at a charge of +2 misses being stable by 0.05 eV where it comes nearest. In that state, with one unpaired electron and 70% of the atoms' spin on one Ga and three N, it has 3 N at 2.01 to 2.04 Å. The hole is taken from its band's edge, though by this method it first traps itself in this crystal, by 0.24 eV, which would lower the zero-phonon line by as much.", "No run was made at a negative charge, since the search stops where PBEsol shows no level of the defect's own for more electrons, so such a state isn't ruled out. No search was made for a distortion that traps its electron on the host's atoms, and one so light is taken to stay free.", "No charge more negative than +1 was calculated. The defect may rearrange again to take more carriers, so which of those are stable isn't known.", "These numbers aren't settled, and are only for information. With the Fermi level at the valence-band top, the formation energy came out at 2.03 eV at a charge of 0. Counted from the valence-band top, the runs put the level (+1/0) at 1.60 eV.", "N₂ is taken as no richer than at 1000 K and 1 bar, and all else is at 0 K. With the Fermi level less than 0.37 eV above the valence-band top its energy is below zero, so it would form until it had pushed the Fermi level back.", "The size correction reaches 1.6 eV, so the energy at a charge of +3 is less sure. Each charge's spin was chosen at a k-point that splits degenerate levels, and in PBEsol unless another came close there, so a higher one may be the true one. Only its likeliest places were calculated, so a lower one may have been missed. Only the nearest neighbours are listed, so longer bonds may be left out.", "The remaining notes are on the crystal's structure and ground state.", "At its size, the gap in r²SCAN is typically 20 to 40% too narrow, by our tests, and can be under half the real one."]}, "run_times": {"this_property": ["Our DFT code, r²SCAN single point (24 atoms, 32 k-points): 11 s on 4 vCPUs (AMD EPYC).", "Our DFT code, HSE06 single point with band energies (24 atoms, 75 k-points, bands at 1 k-point): 2.5 min on 16 vCPUs (AMD EPYC).", "Our DFT code, r²SCAN single point with band energies (24 atoms, 75 k-points, bands at 4 k-points): 15 s on 4 vCPUs (AMD EPYC).", "Our DFT code, r²SCAN DFPT Γ-point phonons, permittivity and Born charges with their ground state (24 atoms, 75 k-points, further k-points of its own for the field's response): 82 s on 16 vCPUs (AMD EPYC).", "pydefect, finite-size charge corrections, 15 runs: 2 to 3 s each on 4 vCPUs (AMD EPYC), summing to 35 s.", "Our DFT code, r²SCAN single point, 4 runs (1 k-point): from 26 s (73 atoms, charged cell) to 64 s (73 atoms, spin-polarised, charged cell) on 4 vCPUs (Intel Xeon), summing to 2.5 min.", "Its runs, timed or not, include those on the perfect crystal, and any on an element, but not those behind its hull of competing phases."]}}